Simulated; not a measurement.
{"formula": "MgMn(SeO4)2", "space_group": "I-4m2", "property": "Bader charges", "method": {"name": "r²SCAN+U (U = 1.7 eV on Mn), with Bader's analysis of the density", "program": "our DFT code", "known_error": "In our tests on over 100 crystals, our DFT code's and VASP's mean charges of an element differed by 0.01 e in the median, and by about 0.3 e at most, in perchlorates, where our DFT code's match a calculation with all the electrons."}, "notes": ["A Bader charge is not an oxidation state: in a salt it's usually smaller, and in an alloy it also counts how the atoms share the space.", "Our own script averages the atoms' charges, and gives any maximum of the density on a bond between two like atoms of a non-metal or metalloid to those atoms.", "The remaining notes are on the crystal's structure and ground state.", "In our tests on oxides of divalent Mn or Ni, the gap in r²SCAN with a U was mostly too narrow, by up to 1.8 eV.", "r²SCAN+U can choose the wrong magnetic order, or give one to a crystal that really has none."], "values": {"mean_charges_e": {"Mg": 1.81, "Mn": 1.66, "Se": 2.99, "O": -1.18}, "mean_basin_volumes_Å3": {"Mg": 5.1, "Mn": 9.4, "Se": 7.9, "O": 13.9}}, "structure": {"cell": {"a": 6.832, "c": 6.079}, "sites": [["Mg", "2a", 0, 0, 0], ["Mn", "2c", 0, 0.5, 0.25], ["Se", "2b", 0, 0, 0.5], ["Se", "2d", 0, 0.5, 0.75], ["O", "8i", 0.1836, 0, 0.6754], ["O", "8i", 0.3134, 0, 0.079]], "relaxed_in": "r²SCAN+U (U = 1.7 eV on Mn)", "starting_structure": "a calculated one from the Alexandria database"}, "ground_state": {"method": "r²SCAN+U", "program": "our DFT code", "energy_above_hull_meV_per_atom": 98, "magnetic_order": "antiferromagnetic"}, "run_times": {"this_property": ["Our DFT code, r²SCAN+U single point with Bader charges (24 atoms, 128 k-points, spin-polarised): 56 s on 16 vCPUs (AMD EPYC)."]}}